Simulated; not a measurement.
{"formula": "BaMgSi", "space_group": "Pnma", "property": "Seebeck coefficient against doping and temperature", "of": {"carriers": "holes"}, "method": {"name": "Boltzmann equation at a constant relaxation time, on r²SCAN's bands with spin–orbit coupling", "program": "The DFT code and BoltzTraP2 26.3.1", "known_error": "In our tests on 18 doped crystals with gaps under 1 eV in r²SCAN, it missed 76 measured coefficients by 24 μV/K in the median, and nine in ten by under 100. Our checks add no k-points between the lines that a note describes, so a value can occasionally be off by several times what they show, above all where many bands cross near an edge, as in a supercell."}, "notes": ["Each mass is that of one parabolic band with as many holes and the same conductivity or Seebeck coefficient. Those are of the holes alone, and count the undoped crystal's own among them.", "The values without an axis are for grains of all orientations side by side.", "While one sign of carrier conducts, the coefficient depends on how the relaxation time changes with energy, and not on its length. The second set of values has scattering in proportion to the density of states, which in doped crystals missed measurements by more, nearly always falling short, and sometimes had the wrong sign.", "The highest power factor is sought among the dopings of 10¹⁷ to 10²¹ per cm³ that give the coefficient the carriers' own sign, and leave the Fermi level within 0.5 eV of the gap.", "Doping only moves the Fermi level in the static crystal's bands, which is crude at 10²¹ per cm³. Phonon drag and polarons are left out, and whether the crystal can be so doped or so heated isn't calculated."], "caution": "Some of these results are doubtful; see the notes after them.", "values": {"net_doping_per_cm3": [1e+18, 1e+19, 1e+20, 1e+21], "seebeck_coefficient_microvolt_per_K": {"300 K": [530, 360, 167, 39], "600 K": [85, 256, 234, 73], "900 K": [28, 71, 226, 101]}, "seebeck_coefficient_with_scattering_by_density_of_states_microvolt_per_K": {"300 K": [436, 312, 144, 15], "600 K": [-107, 76, 194, 36], "900 K": [-71, -44, 143, 56]}, "seebeck_coefficient_by_axis_microvolt_per_K": {"a": {"300 K": [537, 365, 170, 40], "600 K": [136, 284, 238, 72], "900 K": [76, 116, 237, 98]}, "b": {"300 K": [511, 355, 168, 43], "600 K": [-34, 178, 239, 83], "900 K": [-51, -8, 210, 115]}, "c": {"300 K": [540, 359, 164, 34], "600 K": [182, 303, 227, 64], "900 K": [88, 126, 230, 89]}}, "conductivity_over_relaxation_time_1e18_per_ohm_m_s": {"300 K": [0.072, 0.69, 6.6, 50], "600 K": [0.74, 0.97, 6.0, 47], "900 K": [3.1, 3.1, 6.1, 43]}, "conductivity_over_relaxation_time_by_axis_1e18_per_ohm_m_s": {"a": {"300 K": [0.062, 0.59, 5.8, 47], "600 K": [0.61, 0.83, 5.3, 44], "900 K": [2.5, 2.6, 5.4, 39]}, "b": {"300 K": [0.065, 0.61, 5.7, 49], "600 K": [0.87, 0.98, 5.4, 47], "900 K": [3.7, 3.7, 5.9, 44]}, "c": {"300 K": [0.09, 0.86, 8.3, 55], "600 K": [0.75, 1.1, 7.2, 51], "900 K": [3.0, 3.2, 6.9, 46]}}, "undoped_seebeck_coefficient_microvolt_per_K": {"300 K": 171, "600 K": 58, "900 K": 24}, "undoped_seebeck_coefficient_with_scattering_by_density_of_states_microvolt_per_K": {"300 K": -180, "600 K": -125, "900 K": -74}, "undoped_seebeck_coefficient_by_axis_microvolt_per_K": {"a": {"300 K": 184, "600 K": 110, "900 K": 71}, "b": {"300 K": 14, "600 K": -61, "900 K": -55}, "c": {"300 K": 322, "600 K": 158, "900 K": 83}}, "undoped_conductivity_over_relaxation_time_1e18_per_ohm_m_s": {"300 K": 0.02, "600 K": 0.73, "900 K": 3.1}, "undoped_conductivity_over_relaxation_time_by_axis_1e18_per_ohm_m_s": {"a": {"300 K": 0.017, "600 K": 0.6, "900 K": 2.5}, "b": {"300 K": 0.022, "600 K": 0.88, "900 K": 3.8}, "c": {"300 K": 0.021, "600 K": 0.73, "900 K": 3.0}}, "undoped_carriers_of_each_sign_per_cm3": {"300 K": 1.7e+17, "600 K": 6.4e+18, "900 K": 2.9e+19}, "fermi_level_below_the_valence_band_top_eV": {"300 K": [-0.1, -0.04, 0.04, 0.22], "600 K": [-0.15, -0.12, -0.01, 0.21], "900 K": [-0.17, -0.15, -0.06, 0.19]}, "conductivity_mass_in_electron_masses": {"300 K": [0.41, 0.41, 0.43, 0.56], "600 K": [0.46, 0.46, 0.47, 0.6], "900 K": [0.52, 0.53, 0.53, 0.66]}, "seebeck_mass_in_electron_masses": {"300 K": [1.6, 1.6, 1.5, 1.3], "600 K": [1.4, 1.4, 1.4, 1.3], "900 K": [1.4, 1.4, 1.3, 1.2]}, "highest_power_factor_over_relaxation_time_1e10_W_per_m_K2_s": {"300 K": 18, "600 K": 38, "900 K": 53}, "doping_at_that_power_factor_per_cm3": {"300 K": 1e+20, "600 K": 3e+20, "900 K": 4e+20}, "seebeck_coefficient_at_that_power_factor_microvolt_per_K": {"300 K": 167, "600 K": 163, "900 K": 159}, "gap_of_these_bands_eV": 0.27}, "structure": {"cell": {"a": 8.227, "b": 4.787, "c": 8.505}, "sites": [["Ba", "4c", 0.0125, 0.25, 0.18], ["Mg", "4c", 0.1411, 0.25, 0.5672], ["Si", "4c", 0.2989, 0.25, 0.8928]], "relaxed_in": "r²SCAN", "starting_structure": "a calculated one from the Open Quantum Materials Database"}, "ground_state": {"method": "r²SCAN", "program": "dft", "energy_above_hull_meV_per_atom": 53, "magnetic_order": "none"}, "notes_on_the_results": {"notes": ["The undoped crystal's own electrons and holes change the coefficient by 10 μV/K or more up to 10¹⁸ per cm³ at 300 K, up to 10¹⁹ at 600 K and up to 10²⁰ at 900 K, and the second set's often at heavier doping and lower temperature too. Those values hang on the gap, and on giving electrons and holes the same relaxation time. r²SCAN usually makes a gap too narrow. HSE06 gives these bands a gap of 0.37 eV.", "The bands have a gap of 0.27 eV, against a gap of 0.28 eV without spin–orbit coupling.", "Within 0.3 eV of their top, the valence bands have maxima at Γ (one valley), at a point near k = (0, 0.1, 0) (2 valleys, 0.03 eV lower), at Γ (one valley, 0.03 eV lower) and at a point near k = (0, 0.04, 0) (2 valleys, 0.17 eV lower). Here k is in the reciprocal axes of the conventional cell. Valleys with a barrier of under 15 meV between them count as one. Where two bands cross, the interpolation can make the crossing look like a valley.", "The sums count the calculated bands' states within 1.2 eV of the band edges, with BoltzTraP2's limit on the Fermi function's argument (fd._FD_XMAX) set to 60. For the second set, our script finds the mean squared velocity at each energy in bins of 0.005 meV, on up to eight randomly shifted k-meshes.", "BoltzTraP2 interpolated the bands from 877 k-points that symmetry leaves distinct, and misses further points near the edges by about 3 meV. The crystal's lattice planes lie up to 8.5 Å apart, so each k-point near a band edge was put on a line of 16 across the zone, at right angles to those planes. As a check, the sums were repeated with lines of half as many, and with a Fourier series that is smoother from one line to the next, and on a coarser mesh of the interpolated bands, each time with other random shifts. That changes the given tables of Seebeck coefficients and conductivities by 5% or less, with a coefficient's size taken as at least 86 μV/K and at most 500.", "The undoped values hang on the gap, and the coefficient above all on the assumption that electrons and holes have the same relaxation time. At 300, 600 and 900 K the two sets disagree even in its sign, so the bands alone don't settle it.", "The remaining notes are on the crystal's structure and ground state.", "The crystal lies 53 meV per atom above another structure of this formula, a measured one (COD 9008329) in space group P4/nmm.", "In r²SCAN, a gap as narrow as this crystal's is often half the real one, or less."]}, "run_times": {"this_property": ["r²SCAN+SOC single point with band energies, 4 runs (12 atoms, 54 k-points): from 16 s (bands at 35 k-points) to 40 s (bands at 188 k-points) on 16 vCPUs (AMD EPYC), summing to 1.7 min.", "r²SCAN+SOC single point with band energies, 3 runs (12 atoms, 54 k-points, bands at 182 k-points): 86 s to 4.8 min each on 16 vCPUs (Intel Xeon), summing to 8.3 min.", "BoltzTraP2, band interpolation and Boltzmann transport, 4 runs (12 atoms, 11 bands): from 16 s to 39 s (both of those: 877 irreducible k-points) on 4 vCPUs (AMD EPYC), summing to 1.8 min.", "BoltzTraP2, band interpolation and search for valleys (12 atoms, 11 bands, 337 irreducible k-points): 6 s on 4 vCPUs (Intel Xeon).", "Together these used 2.8 vCPU-hours."]}}